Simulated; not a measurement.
{"formula": "Ba3ScSb3", "space_group": "P2_1/c", "property": "band gap", "method": {"name": "HSE06, without phonons or spin–orbit coupling, but for the values that name the coupling", "program": "dft", "known_error": "In our tests on 150 semiconductors to which it gave 1 to 4 eV, HSE06 missed the measured gap by 0.3 eV on average, and was up to about 1 eV too narrow in ionic ones."}, "notes": ["HSE06's band edges were sought on its k-mesh, at points where the ground state's bands lie at or near their edges, and where its own levels pointed to a narrower gap. So a place that symmetry doesn't fix is usually taken from those bands, and is only rough.", "The change that spin–orbit coupling makes to the gap is from HSE06 made self-consistent with it.", "In our tests on 16 gaps under 4 eV, HSE06 with the coupling was 0.2 eV narrower than measured on average, and it can be 1 eV narrower in an ionic crystal.", "Coordinates of k are in the reciprocal axes of the conventional cell."], "structure": {"cell": {"a": 9.746, "b": 8.628, "c": 13.705, "beta": 99.29}, "sites": [["Ba", "4e", 0.0961, 0.2357, 0.0835], ["Ba", "4e", 0.2156, 0.7381, 0.2232], ["Ba", "4e", 0.4028, 0.178, 0.8808], ["Sc", "4e", 0.3234, 0.5806, 0.9616], ["Sb", "4e", 0.1054, 0.074, 0.3415], ["Sb", "4e", 0.2462, 0.6113, 0.4932], ["Sb", "4e", 0.4367, 0.0774, 0.6385]], "relaxed_in": "r²SCAN+rVV10", "starting_structure": "a calculated one from the Alexandria database"}, "values": {"band_gap_eV": 1.6, "gap_type": "indirect", "valence_top_at": "near k = (0, 0.38, 0)", "conduction_bottom_at": "Γ", "least_direct_gap_eV": 1.64, "least_direct_gap_at": "near k = (0.17, 0.42, 0)", "band_gap_with_spin_orbit_eV": 1.55, "least_direct_gap_with_spin_orbit_eV": 1.6}, "ground_state": {"method": "r²SCAN+rVV10", "program": "dft", "energy_above_hull_meV_per_atom": 0, "band_gap_eV": 1.29, "band_gap_with_spin_orbit_eV": 1.26, "magnetic_order": "none"}, "notes_on_the_results": {"notes": ["At their nearest, the two edges' k-points lie 0.27 Å⁻¹ apart."]}, "run_times": {"this_property": ["HSE06 single point with band energies (28 atoms, 4 k-points, bands at 7 k-points): 79 s on 32 vCPUs (AMD EPYC).", "HSE06 single point with band energies (28 atoms, 4 k-points, bands at 3 k-points): 38 s on 32 vCPUs (AMD EPYC).", "HSE06+SOC single point with band energies (28 atoms, 4 k-points, bands at 3 k-points): 4.6 min on 32 vCPUs (AMD EPYC).", "Together these used 3.5 vCPU-hours."]}}